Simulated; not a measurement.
{"formula": "PdClF3", "space_group": "P1", "property": "band gap", "method": {"name": "HSE06, without phonons or spin–orbit coupling", "program": "dft", "known_error": "In our one test on a magnet of a 4d or 5d metal HSE06's gap was about 2 eV wider than the measured one, and in 44 magnetic insulators of 3d metals it missed by 0.7 eV on average."}, "notes": ["Whether the gap is direct is judged in the zone of the magnetic cell, which is twice as large as the crystal's primitive cell and folds its bands.", "The remaining notes are on the crystal's structure and ground state.", "Without a U, r²SCAN+rVV10 can turn an insulating oxide or halide with moments into a metal.", "r²SCAN+rVV10 can give a metal moments that are too large, or that the real one lacks, and can choose the wrong order."], "caution": "The crystal's structure or ground state is in some doubt; see the notes after the results.", "values": {"band_gap_eV": 0.53, "gap_type": "indirect", "least_direct_gap_eV": 0.62}, "structure": {"cell": {"a": 6.335, "b": 8.008, "c": 6.902, "alpha": 89.99, "beta": 95.68, "gamma": 90}, "sites": [["Pd", "1a", 0, 0, 0], ["Pd", "1a", 0.0007, 0.4996, 0.0022], ["Pd", "1a", 0.4993, 0.9996, 0.0007], ["Pd", "1a", 0.4999, 0.5, 0.0019], ["Cl", "1a", 0.5817, 0.7488, 0.4832], ["Cl", "1a", 0.5849, 0.2508, 0.4803], ["Cl", "1a", 0.8961, 0.7503, 0.5286], ["Cl", "1a", 0.8989, 0.2497, 0.5325], ["F", "1a", 0.0015, 0.7472, 0.9988], ["F", "1a", 0.0054, 0.2525, 0.0323], ["F", "1a", 0.2493, 0.494, 0.8144], ["F", "1a", 0.2502, 0.0052, 0.812], ["F", "1a", 0.2876, 0.5065, 0.1877], ["F", "1a", 0.2886, 0.9935, 0.1874], ["F", "1a", 0.4978, 0.7502, 0.9865], ["F", "1a", 0.4997, 0.2493, 0.0054], ["F", "1a", 0.7101, 0.0049, 0.8162], ["F", "1a", 0.7129, 0.4944, 0.8188], ["F", "1a", 0.7499, 0.9938, 0.186], ["F", "1a", 0.7515, 0.5062, 0.1866]], "relaxed_in": "r²SCAN+rVV10", "starting_structure": "a calculated one from the Alexandria database"}, "ground_state": {"method": "r²SCAN+rVV10", "program": "dft", "energy_above_hull_meV_per_atom": 83, "band_gap_eV": 0.0, "magnetic_order": "antiferromagnetic"}, "notes_on_the_results": {"notes": ["The structure was relaxed as a metal's, since r²SCAN+rVV10 leaves it no gap.", "The remaining notes are on the crystal's structure and ground state.", "The crystal's structure is within 0.1 Å of space group Pm.", "The crystal's relaxation began in space group P1 with 10 atoms in the primitive cell, and didn't keep that symmetry.", "A non-collinear magnetic order, of which none was calculated, is likely to be lower."]}, "run_times": {"this_property": ["HSE06 single point with band energies, 6 runs (40 atoms, 18 k-points, spin-polarised): from 2.5 min to 4.9 min (both of those: bands at 12 k-points) on 32 vCPUs, summing to 21 min.", "PBEsol+U single point, 3 runs (40 atoms, 6 k-points, spin-polarised): 35 to 92 s each on 4 vCPUs, summing to 3.5 min.", "PBEsol+U search for the lowest filling of the orbitals (40 atoms, 6 k-points, spin-polarised, light settings): 8.7 min on 4 vCPUs (AMD EPYC).", "PBEsol+U single point, 3 runs (40 atoms, 6 k-points, spin-polarised): 2.3 to 4.5 min each on 4 vCPUs, summing to 9.7 min.", "PBEsol+U single point, with its SCF unconverged (40 atoms, 6 k-points, spin-polarised): 6.7 min on 4 vCPUs (Intel Xeon).", "Together these used 13 vCPU-hours."]}}